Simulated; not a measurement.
{"formula": "LaPt3Zn2", "space_group": "P6/mmm", "property": "electric field gradients and quadrupole couplings", "method": {"name": "r²SCAN", "program": "dft", "known_error": "These runs use's own PAW data, which differ from the ground state's."}, "notes": ["The gradients are for atoms at rest. Vzz is the tensor's principal value of largest size. A coupling is the size of eQVzz/h, for the isotope's tabulated quadrupole moment Q (Stone, IAEA, INDC(NDS)-0833, 2021).", "Spin–orbit coupling is left out, which can move the gradients at and beside Pt. In our tests it moved some heavy elements' by next to nothing, and Bi's in Bi₂Se₃ by over half.", "We haven't compared a gradient at Pt with measurement, so the known error doesn't cover it."], "caution": "Some of these results are doubtful; see the notes after them.", "structure": {"cell": {"a": 5.58, "c": 3.996}, "sites": [["La", "1a", 0, 0, 0], ["Pt", "3g", 0.5, 0, 0.5], ["Zn", "2c", "1/3", "2/3", 0]], "relaxed_in": "r²SCAN", "starting_structure": "a calculated one from the Open Quantum Materials Database"}, "values": {"sites": {"La": {"Vzz_1e21_V_per_m2": 6.51, "asymmetry": 0.0, "isotope": "139La", "quadrupole_coupling_size_MHz": 32.4, "highest_NQR_line_MHz": 6.94}, "Pt": {"Vzz_1e21_V_per_m2": -20.5, "asymmetry": 0.13, "Vzz_axis": "at right angles to c"}, "Zn": {"Vzz_1e21_V_per_m2": -6.68, "asymmetry": 0.0, "isotope": "67Zn", "quadrupole_coupling_size_MHz": 19.7, "highest_NQR_line_MHz": 5.91}}}, "ground_state": {"method": "r²SCAN", "program": "dft", "energy_above_hull_meV_per_atom": 0, "magnetic_order": "none"}, "notes_on_the_results": {"notes": ["Among the atoms of Pt, Vzz lies along 3 different directions.", "By Löwdin's projections in the DFT code, Pt's d orbitals hold 9.16 electrons, and dxy + dx²−y² − (dxz + dyz)/2 − dz² is +0.10, with z along the axis of Vzz. These counts move charge from anions to cations, so they compare only between sites with like neighbours, and to about 0.03 electron. A positive imbalance makes Vzz more positive, but uneven p orbitals, which aren't counted, often outweigh it.", "The gradient at Pt is what is left of large parts that cancel.", "At La and Zn, a coarser mesh of k-points may change the gradient by up to a quarter, or by 0.04 × 10²¹ V/m² where it is small."]}, "run_times": {"this_property": ["r²SCAN single point with electric field gradients (6 atoms, 4,725 k-points): 72 s on 4 vCPUs (Intel Xeon).", "r²SCAN single point with electric field gradients on a coarser k-mesh as a check (6 atoms, 2,304 k-points): 19 s on 4 vCPUs (Intel Xeon).", "r²SCAN single point (6 atoms, 972 k-points): 19 s on 4 vCPUs (AMD EPYC).", "Together these used 7.3 vCPU-minutes."]}}